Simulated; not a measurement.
{"formula": "BiVO4", "space_group": "I4_1/a", "property": "relaxed structure and ground state", "method": {"name": "PBEsol", "program": "dft", "in_general": "The crystal is relaxed with density functional theory in a plane-wave PAW code, using PBEsol, a GGA functional, with spin. DFT starts from a learned potential's guess (PET-MAD or PET-OMat) where that lies near the starting structure, and from the starting structure too where the guess goes far. A few collinear magnetic orders are tried wherever a moment survives, and the relaxation keeps the starting symmetry unless such an order lowers it. All this is at 0 K, for perfectly ordered crystals, without zero-point energy, spin–orbit coupling, a Hubbard U or long-range dispersion forces.", "caveats": ["Spin–orbit coupling, which is left out, may narrow this gap. In our tests on 266 insulators with bismuth, pooled over methods from PBE and r²SCAN to hybrids and G₀W₀, it took 0.45 eV off the gap in the median, and up to 1.7."]}, "structure": {"origin_choice": 2, "cell": {"a": 5.107, "c": 11.575}, "sites": [["Bi", "4a", 0, 0.25, 0.125], ["V", "4b", 0, 0.25, 0.625], ["O", "16f", 0.1397, -0.0005, 0.2958]], "relaxed_in": "PBEsol", "starting_structure": "a calculated one from the Materials Project", "before_relaxation": {"space_group": "I4_1/a", "origin_choice": 2, "cell": {"a": 5.122, "c": 11.592}, "sites": [["Bi", "4a", 0, 0.25, 0.125], ["V", "4b", 0, 0.25, 0.625], ["O", "16f", 0.141, 0, 0.2959]]}}, "values": {"volume_Å3_per_atom": 12.58, "density_g_per_cm3": 7.13, "formation_energy_eV_per_atom": -2.014, "band_gap_eV": 2.09, "least_direct_gap_eV": 2.16, "magnetic_order": "none"}, "measured": ["Measured at 295 K, in space group C2/c: a = 7.247 Å, b = 11.697 Å, c = 5.090 Å and β = 134.22° (Sleight et al., Materials Research Bulletin, 1979; COD 9013437). The relaxed volume is 2.4% smaller. The relaxed crystal is more symmetric than the measured one: its cell's shape differs by strains of up to 1.2%, and its atoms are displaced by up to 0.10 Å."], "notes_on_the_results": {"notes": ["Relaxed BiVO₄: space group I4_1/a, 12 atoms in the primitive cell, 12.58 Å³ per atom, 7.13 g/cm³", "Neighbours: Bi has 8 O (4 at 2.42 and 4 at 2.46 Å) [BiO₈ triangular dodecahedron]. V has 4 O at 1.72 Å [VO₄ tetrahedron, angles 106 to 116°]. O has 1 V at 1.72 Å and 2 Bi at 2.42 and 2.46 Å. The shortest Bi–V distance is 3.61 Å, Bi–Bi 3.86 Å and V–V 3.86 Å.", "Formation energy: −2.014 eV per atom, from rhombohedral Bi (space group R-3m), bcc V (space group Im-3m) and O₂ molecules.", "Magnetism: no moments survive from a start with parallel spins.", "Band gap (PBEsol): 2.09 eV, indirect, from a point near k = (0.32, 0.36, 0) to a point near k = (0.09, 0.5, 0). The least direct gap is 2.16 eV, at a point near k = (0.11, 0.46, 0). Spin–orbit coupling, which is left out, may narrow this gap. In our tests on 266 insulators with bismuth, pooled over methods from PBE and r²SCAN to hybrids and G₀W₀, it took 0.45 eV off the gap in the median, and up to 1.7. Here k is in the reciprocal axes of the conventional cell."]}, "run_times": {"this_calculation": ["The learned potential PET-OMat, first guess at the structure, which DFT may not use (12 atoms): 10 s on 4 vCPUs (AMD EPYC).", "PBEsol single point, 2 runs (12 atoms): 8 s (256 k-points) and 10 s (75 k-points, spin-polarised) on 4 vCPUs (AMD EPYC).", "PBEsol relaxation (12 atoms, 75 k-points, 5 steps): 10 s on 4 vCPUs (AMD EPYC).", "PBEsol single point with band energies, 3 runs (12 atoms, 75 k-points): from 8 s (bands at 45 k-points) to 14 s (bands at 82 k-points) on 4 vCPUs, summing to 32 s.", "Together these used 4.7 vCPU-minutes."]}}